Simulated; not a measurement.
{"reaction": "Ga(OtBu)3 → Ga(OH)(OtBu)2 + Me2C=CH2", "what": "Loss of an alkene from OtBu in tris(tert-butoxo)gallium, in the gas", "ligands": {"OtBu": "tert-butoxo", "OH": "hydroxo"}, "about": "Each species is calculated as one uncharged molecule in vacuum, in its lowest form found, whatever its form in a real solid, liquid or vapour. Molecules are chosen to fill series, and some have never been made.", "series": ["Loss of an alkene from OtBu in M(OtBu)3, in the gas", "Loss of an alkene from X in GaX3, in the gas", "Loss of an alkene from OtBu in Ga(OtBu)Z2, in the gas"], "method": {"program": "The DFT code, in Gaussian basis sets, with all electrons and scalar relativity (X2C).", "structures": "Shapes, conformers and spins were searched with the learned potential OrbMol-v2. The lowest few of each spin were then relaxed in PBE0-D3(BJ), which also gave the harmonic vibrations. That used x2c-TZVPPall on C and H, and the energies' basis on other atoms.", "energies": "Single points on those structures, each with a search for lower electronic states, in x2c-TZVPPall (quadruple zeta from K on) with added diffuse functions, and with no counterpoise correction. Open shells are unrestricted, and so is a singlet where that lowers it. Each species has the spin that is lowest in ωB97M-V, which is the main method. ωB97M(2) is a double hybrid.", "CCSD(T)": "On restricted Hartree–Fock orbitals, in x2c-TZVPPall, plus MP2's change on going to x2c-QZVPPall with added diffuse functions. Hf to Hg instead have cc-pwCVTZ-PP and cc-pwCVQZ-PP, with core potentials. The valence is correlated, with any shells just under it, and the rest is frozen. It isn't extrapolated to a complete basis.", "thermal_terms": "An ideal gas at 1 bar, of rigid rotors with PBE0-D3(BJ)'s unscaled harmonic vibrations. The entropy of modes under about 100 cm⁻¹ is damped by Grimme's formula. Only one conformer counts, so entropies and free energies of floppy molecules are rough. All the methods share these terms, and the spin–orbit shift.", "charges_and_bond_orders": "Intrinsic charges and spin populations come from the DFT code's own form of intrinsic atomic orbitals, and bond orders are Wiberg–Mayer indices in similar orbitals.", "spin_orbit_coupling": "Only degenerate radicals' first-order lowering is counted, from their PBE0 orbitals, or for a free atom from the DFT code's built-in PBE atom."}, "check_against_measurements": "This kind of step is unchecked, as the check had no such case. On 16 measured enthalpies of reductive elimination (of H2, CH4, SiH4 or a halogen, mostly from groups 13 and 14), ωB97M-V is off by a mean of 11 kJ/mol (3.7%), and passes the marks that were set beforehand.", "check_of_the_search": "Of 139 random reactions that were searched again, with 2.5 times the effort and other random starts, 0 of 263 species and 2 of 32 saddles came out over 4 kJ/mol lower. The largest fall in a barrier was 41 kJ/mol (13%). The reaction enthalpies moved by a mean of 0.1 kJ/mol (0.04%). That leaves out 1 whose repeat hadn't ended.", "products_less_reactants": {"enthalpy_at_298_K_kJ_per_mol": {"ωB97M-V": 64.9, "PBE0-D3(BJ)": 67.2, "r²SCAN-D4": 65.9, "ωB97M(2)": 66.8, "CCSD(T)": 63.0}, "agreement": "The 5 values agree on its sign. They span 4 kJ/mol, or 7% of ωB97M-V's.", "its_parts_kJ_per_mol": {"ωB97M-V electronic energy": 74.0, "spin–orbit shift": 0.0, "PBE0-D3(BJ) zero-point energy": -11.0, "heating to 298 K": 1.8}, "PBE0-D3(BJ)_entropy_at_298_K_J_per_mol_K": 201, "ωB97M-V_Gibbs_energy_at_1_bar_kJ_per_mol": {"298 K": 5, "500 K": -38, "700 K": -81}, "D3(BJ)_dispersion's_part_of_PBE0's_value_kJ_per_mol": 17.5}, "barrier": {"path": "One step, in the reactant's spin, in which a hydrogen moves from the alkyl group's second carbon to the ligand's donor atom, whose bond to that group breaks. No other mechanism was searched, and one may be faster.", "search": "It's the lowest found in 48 tries with the learned potential OrbMol-v2, refined in PBE0-D3(BJ). Only the potential's own saddle, which lies close by, was followed downhill to both sides.", "check_against_measurements": "This kind of step is unchecked, as the check had no such case. A check on 9 measured activation energies (of β-hydride elimination from alkyls of B, Al and Ga, and of the decay of SiH4, Si2H6 and GeH4) missed its marks, as only 5 gave a saddle in PBE0. With ωB97M-V added for such saddles, 9 of the same cases give one, and ωB97M-V is off by a mean of 10 kJ/mol (6.3%), and most on Si2H6, whose saddle lies under its products. Its changes between like molecules are 83% off, and too few are clear for a verdict.", "from_the_separate_reactants_to_the_saddle_without_tunnelling": {"enthalpy_at_298_K_kJ_per_mol": {"ωB97M-V": 244.6, "PBE0-D3(BJ)": 235.8, "r²SCAN-D4": 219.1, "ωB97M(2)": 244.7, "CCSD(T)": 249.7}, "agreement": "The 5 values agree on its sign. They span 31 kJ/mol, or 13% of ωB97M-V's.", "its_parts_kJ_per_mol": {"ωB97M-V electronic energy": 264.1, "spin–orbit shift": 0.0, "PBE0-D3(BJ) zero-point energy": -20.7, "heating to 298 K": 1.1}, "PBE0-D3(BJ)_entropy_at_298_K_J_per_mol_K": 26, "ωB97M-V_Gibbs_energy_at_1_bar_kJ_per_mol": {"298 K": 237, "500 K": 232, "700 K": 227}, "D3(BJ)_dispersion's_part_of_PBE0's_value_kJ_per_mol": 1.5}, "saddle_in_PBE0-D3(BJ)": {"imaginary_wavenumber_cm⁻¹": 1566, "breaking": [{"bond": "C–H", "length_Å": 1.292, "order": 0.48}, {"bond": "O–C", "length_Å": 2.102, "order": 0.3}], "forming": [{"bond": "O–H", "length_Å": 1.344, "order": 0.3}], "moving_hydrogen's_intrinsic_charge_e": 0.33, "centre's_intrinsic_charge_e": 1.14, "atoms_Å": "Ga 0.000 0.000 0.000; C 1.350 2.689 -1.330; C 1.397 1.347 -2.050; C 0.218 1.217 -3.006; C 2.709 1.199 -2.805; O 1.373 0.288 -1.101; H 2.178 2.762 -0.622; H 0.410 2.794 -0.782; H 1.424 3.519 -2.035; H 0.244 0.244 -3.501; H 0.244 1.994 -3.773; H -0.726 1.309 -2.462; H 2.816 1.978 -3.562; H 3.550 1.267 -2.113; H 2.749 0.226 -3.298; C -2.048 0.635 2.869; C -2.880 1.086 1.725; C -2.951 2.456 1.392; C -3.875 0.128 1.182; O -1.479 0.913 0.168; H -2.700 0.595 3.750; H -1.245 1.340 3.080; H -1.630 -0.357 2.703; H -2.052 2.067 0.550; H -2.504 3.166 2.080; H -3.819 2.800 0.840; H -4.732 0.119 1.868; H -3.473 -0.881 1.122; H -4.230 0.442 0.202; C 0.903 -3.293 2.254; C 1.245 -2.286 1.165; C 1.407 -2.992 -0.175; C 2.520 -1.534 1.524; O 0.148 -1.385 1.111; H 1.697 -4.033 2.368; H 0.765 -2.781 3.208; H -0.025 -3.812 2.006; H 0.480 -3.506 -0.440; H 2.210 -3.731 -0.136; H 1.648 -2.270 -0.958; H 3.366 -2.218 1.625; H 2.763 -0.805 0.747; H 2.389 -1.009 2.473"}}, "rates": {"method": "Transition-state theory for this one path, with no tunnelling or recrossing. It's capped where the step or its reverse would outrun the collisions of hard spheres 5 Å across. It's the forward rate alone, in the high-pressure limit, so a small molecule at a reactor's pressure can be far slower, and a surface far faster. The rates aren't checked against measurements, and an error of 10 kJ/mol changes one 8-fold at 300 °C. The methods share their entropies, whose error can be tenfold too, and isn't in the spread.", "200 °C": {"log10_of_the_rate_per_s": {"ωB97M-V": -12.7, "PBE0-D3(BJ)": -11.7, "r²SCAN-D4": -9.9, "ωB97M(2)": -12.7, "CCSD(T)": -13.2}, "spread_across_methods_in_powers_of_ten": 3.4, "in_ωB97M-V": {"set_by": "the saddle", "ΔH_kJ_per_mol": 245, "log10_of_the_prefactor_of_exp(−ΔH/RT)_per_s": 14.4}}, "300 °C": {"log10_of_the_rate_per_s": {"ωB97M-V": -7.9, "PBE0-D3(BJ)": -7.1, "r²SCAN-D4": -5.6, "ωB97M(2)": -7.9, "CCSD(T)": -8.4}, "spread_across_methods_in_powers_of_ten": 2.8, "in_ωB97M-V": {"set_by": "the saddle", "ΔH_kJ_per_mol": 245, "log10_of_the_prefactor_of_exp(−ΔH/RT)_per_s": 14.5}}, "400 °C": {"log10_of_the_rate_per_s": {"ωB97M-V": -4.5, "PBE0-D3(BJ)": -3.8, "r²SCAN-D4": -2.5, "ωB97M(2)": -4.5, "CCSD(T)": -4.9}, "spread_across_methods_in_powers_of_ten": 2.4, "in_ωB97M-V": {"set_by": "the saddle", "ΔH_kJ_per_mol": 246, "log10_of_the_prefactor_of_exp(−ΔH/RT)_per_s": 14.5}}}, "species": [{"species": "Ga(OtBu)3", "name": "tris(tert-butoxo)gallium", "formula": "C12H27GaO3", "spin": "singlet", "starts_relaxed": {"by the learned potential": 48, "by DFT, until clearly higher": 1}, "in_PBE0-D3(BJ)": {"bonds_to_the_centre": [{"ligand": "OtBu", "count": 3, "distances_Å": {"Ga–O": 1.768}, "bond_order": 0.86, "relaxed_force_constant_N_per_m": 371, "ligand's_intrinsic_charge_e": -0.39}], "angles_degrees": {"O–Ga–O": [120]}, "centre's_charge_e": {"intrinsic": 1.17, "Bader": 1.86}, "dipole_moment_D": 0.02, "highest_filled_level_eV": -7.66, "orbital_gap_eV": 7.11, "zero_point_energy_kJ_per_mol": 991.3, "entropy_at_298_K_J_per_mol_K": 621, "strongest_harmonic_infrared_bands_[cm⁻¹,km/mol]": [[994, 539], [1217, 428], [1390, 130], [3124, 116], [3135, 246]], "atoms_Å": "Ga 0.000 0.000 0.000; C 1.385 2.645 -1.368; C 1.272 1.339 -2.142; C 0.012 1.332 -2.997; C 2.503 1.123 -3.006; O 1.245 0.238 -1.232; H 2.273 2.629 -0.734; H 0.503 2.796 -0.740; H 1.464 3.497 -2.047; H -0.079 0.380 -3.522; H 0.039 2.132 -3.739; H -0.874 1.480 -2.374; H 2.609 1.924 -3.741; H 3.400 1.101 -2.385; H 2.429 0.172 -3.536; C -1.796 1.069 2.535; C -2.369 1.060 1.125; C -3.250 2.279 0.900; C -3.155 -0.219 0.875; O -1.312 1.173 0.171; H -2.593 1.041 3.281; H -1.208 1.974 2.695; H -1.156 0.197 2.693; H -2.673 3.193 1.053; H -4.095 2.281 1.591; H -3.634 2.282 -0.121; H -4.005 -0.296 1.556; H -2.520 -1.095 1.028; H -3.534 -0.231 -0.149; C 0.732 -3.416 2.089; C 1.083 -2.414 1.000; C 1.063 -3.084 -0.367; C 2.444 -1.789 1.269; O 0.068 -1.412 1.063; H 1.460 -4.229 2.118; H 0.720 -2.924 3.063; H -0.257 -3.840 1.906; H 0.073 -3.501 -0.565; H 1.793 -3.894 -0.416; H 1.307 -2.361 -1.150; H 3.228 -2.549 1.283; H 2.692 -1.063 0.491; H 2.439 -1.284 2.237"}}, {"species": "Ga(OH)(OtBu)2", "name": "bis(tert-butoxo)(hydroxo)gallium", "formula": "C8H19GaO3", "spin": "singlet", "starts_relaxed": {"by the learned potential": 40, "by DFT, until clearly higher": 1}, "in_PBE0-D3(BJ)": {"bonds_to_the_centre": [{"ligand": "OH", "count": 1, "distances_Å": {"Ga–O": 1.774}, "bond_order": 0.86, "relaxed_force_constant_N_per_m": 377, "ligand's_intrinsic_charge_e": -0.43}, {"ligand": "OtBu", "count": 2, "distances_Å": {"Ga–O": 1.764}, "bond_order": 0.87, "relaxed_force_constant_N_per_m": 382, "ligand's_intrinsic_charge_e": -0.4}], "angles_degrees": {"O–Ga–O": [117, 122]}, "centre's_charge_e": {"intrinsic": 1.22, "Bader": 1.87}, "dipole_moment_D": 0.54, "highest_filled_level_eV": -7.73, "orbital_gap_eV": 6.94, "zero_point_energy_kJ_per_mol": 697.0, "entropy_at_298_K_J_per_mol_K": 532, "strongest_harmonic_infrared_bands_[cm⁻¹,km/mol]": [[705, 99], [872, 141], [995, 322], [1216, 212], [3135, 158]], "atoms_Å": "Ga 0.000 0.000 0.000; O 0.243 -1.650 -0.604; H -0.378 -1.875 -1.299; C -2.047 2.319 1.077; C -1.630 2.272 -0.386; C -0.437 3.185 -0.630; C -2.793 2.663 -1.284; O -1.296 0.932 -0.751; H -1.213 2.031 1.723; H -2.881 1.637 1.252; H -2.360 3.325 1.363; H -0.687 4.225 -0.411; H -0.123 3.120 -1.674; H 0.402 2.899 0.010; H -2.496 2.600 -2.332; H -3.119 3.683 -1.075; H -3.635 1.988 -1.124; C 3.124 -0.419 0.901; C 2.065 -0.040 1.927; C 1.512 -1.281 2.611; C 2.639 0.923 2.953; O 1.005 0.673 1.286; H 3.972 -0.914 1.380; H 2.712 -1.107 0.158; H 3.491 0.474 0.392; H 0.730 -1.002 3.319; H 2.296 -1.810 3.156; H 1.093 -1.973 1.875; H 1.868 1.215 3.668; H 3.007 1.824 2.460; H 3.464 0.463 3.500"}}, {"species": "Me2C=CH2", "name": "isobutene", "formula": "C4H8", "smiles": "C=C(C)C", "spin": "singlet"}], "run_times": ["search over shapes, conformers and spins, with the learned potential OrbMol-v2, 3 runs (12 to 43 atoms): 18 to 667 s each on 4 vCPUs (AMD EPYC, Intel Xeon).", "PBE0-D3(BJ) relaxations and vibrations, in the DFT code, 2 runs (31 to 43 atoms): 252 to 432 s each on 16 vCPUs (AMD EPYC).", "single points in four functionals, with PBE0's charges and bond orders, in the DFT code, 3 runs (31 to 43 atoms): 233 to 364 s each on 16 vCPUs (AMD EPYC).", "PBE0-D3(BJ) relaxations and vibrations, in the DFT code (12 atoms): 16 s on 4 vCPUs (AMD EPYC).", "single points in four functionals, with PBE0's charges and bond orders, in the DFT code (12 atoms): 53 s on 4 vCPUs (AMD EPYC).", "CCSD(T) in a triple-zeta basis, and MP2 in a quadruple-zeta one, in the DFT code, 3 runs (31 to 43 atoms): 42 to 164 s each on one H200.", "CCSD(T) in a triple-zeta basis, and MP2 in a quadruple-zeta one, in the DFT code (12 atoms): 16 s on 8 vCPUs (AMD EPYC).", "search for the saddle point, with the learned potential OrbMol-v2 (43 atoms): 2,180 s on 4 vCPUs (AMD EPYC).", "PBE0-D3(BJ) saddle search and vibrations, in the DFT code (43 atoms): 463 s on 16 vCPUs (AMD EPYC)."]}